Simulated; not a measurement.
{"formula": "HfSiO4", "space_group": "I4_1/amd", "property": "a dopant's or impurity's charge states, levels and formation energy", "of": {"defect": "In on Hf's site"}, "series": ["Guests on Hf's site in HfSiO4 (I4_1/amd)", "In on Hf's site in different crystals"], "results": {"r²SCAN": {"method": {"name": "r²SCAN supercell at one k-point, searched from several starting structures in PBEsol, corrected for its size, and set against HSE06's band edges, with the energies of the states that are stable or nearly so from a larger supercell of 252 atoms", "program": "VASP 6.6.1 for the supercells and the alignment of the band edges, and our DFT code for the host's permittivities, gap in HSE06 and competing phases, with our own scripts for the search, the relaxations and the size correction", "known_error": "As it's run here, 23 levels of single acceptors were 0.20 eV from measured ones on average, or 48% of their mean depth, and mostly too deep. It gave no value for 1 more, which may be the harder ones. The tests of the method as it's run here weren't blind: the calculation, and our rules for which values count, were refined after results on those cases had been seen, though nothing was fitted to them. With earlier builds and no larger supercell, a blind test missed our pass mark on 15 acceptors, whose depths were 0.20 eV from measured ones on average (75% of the mean depth), and mostly too large. Localised holes have come out as much as 0.8 eV too deep, which for Zn in Ga₂O₃ was 108% of the measured depth. Formation energies were checked only for 8 interstitial 3d metals in Si, and were 0.43 eV (16%) from measured ones on average, and mostly too low.", "formation_energies": "They are VASP's, all lowered by 0.22 eV, which is our DFT code's difference from it on single points at a charge of −1, each with its own elements. That is because VASP's PAW files here are lighter. At a charge of −3 the shifted energy still lies about 0.13 eV below our DFT code's."}, "values": {"host_band_gap_in_HSE06_eV": 7.25, "stable_charges": [0, -1], "further_charges_may_be_stable": true, "transition_levels": [{"charges": "0/-1", "rests_on": "the carrier's orbital in the distorted cell without it, which avoids self-interaction", "above_valence_band_eV": 0.95, "below_conduction_band_eV": 6.29, "kind": "hole localised at the defect"}], "formation_energy_with_fermi_level_at_valence_band_top_eV": {"+1": 2.73, "0": 2.48, "-1": 3.43}, "formation_energy_with_fermi_level_in_mid_gap_eV": -0.19, "growth_for_these_energies": {"favours_the_defect": "most", "chemical_potentials_from_elements_at_0_K_eV": {"In": -2.98, "Hf": -9.33}, "in_equilibrium_with": ["O₂ gas at 1000 K and 1 bar", "solid In₂Si₂O₇ from the Materials Project"]}, "unpaired_electrons": {"0": 1, "-1": 0}, "capture_of_a_carrier": {"charge_before": 0, "captures": "electron", "zero_phonon_line_eV": 6.29, "relaxation_energy_eV": 1.28, "mean_phonon_energy_meV": 69, "huang_rhys_factor": 18.4, "classical_barrier_to_nonradiative_capture_eV": 4.92, "emission_peak_if_radiative_eV": 5.02, "emission_width_at_300_K_eV": 0.75}}, "bader_charges": {"method": "Bader's partition of r²SCAN's density in our DFT code, on VASP's structures and spins, in units of e. They are usually much smaller than formal charges.", "by_the_cell's_charge": {"−1": {"guest": 2.13, "atom_that_it_replaces": 2.81, "nearest_neighbours": [{"element": "O", "count": 8, "mean_charge": -1.53, "in_the_perfect_crystal": -1.53}]}, "−3": {"guest": 2.1, "atom_that_it_replaces": 2.81, "nearest_neighbours": [{"element": "O", "count": 8, "mean_charge": -1.53, "in_the_perfect_crystal": -1.53}]}}}, "second_code": {"method": "Our DFT code repeated the stable states in r²SCAN as single points on VASP's structures and spins, with its own PAW files and its own energies of the elements. It then searched each for a lower electronic state, with the spin free and the atoms held. The structures, the band edges, any change in a larger supercell and any hydrogen-like estimate are taken from the first calculation, so those aren't checked. For a localised carrier only the closed shell at its structure was repeated, since its energy is taken from that.", "levels_above_valence_band": {"(0/−1)": {"VASP_eV": 0.95, "dft_eV": 0.96, "difference_as_percent_of_the_gap": 0.1}}, "formation_energy_from_the_elements_in_mid_gap": {"VASP_eV": 6.37, "dft_eV": 6.16, "difference_as_percent": -3.4}, "search_by_charge": {"−1": "It found no state more than 0.05 eV lower.", "−3": "It found no state more than 0.05 eV lower."}}}, "HSE06": {"method": {"name": "HSE06 supercell at one k-point, with the atoms relaxed from where r²SCAN left them after a search in PBEsol, and corrected for its size, with r²SCAN's changes of energy in a larger supercell of 252 atoms", "program": "Our DFT code, after the semilocal runs in VASP 6.6.1, with our own scripts for the search, the relaxations and the size correction", "known_error": "As it's run here, 22 levels of single acceptors were 0.12 eV from measured ones on average, or 29% of their mean depth. It gave no value for 2 more, which may be the harder ones. The tests of the method as it's run here weren't blind: the calculation, and our rules for which values count, were refined after results on those cases had been seen, though nothing was fitted to them. It usually binds a localised hole less deeply than the study in r²SCAN does."}, "values": {"host_band_gap_eV": 7.25, "stable_charges": null, "transition_levels": [{"charges": "+1/-1", "above_valence_band_eV": 0.52, "below_conduction_band_eV": 6.73}, {"charges": "-1/-3", "above_valence_band_eV": null, "below_conduction_band_eV": null}]}}, "DD-RSH-CAM": {"method": {"name": "DD-RSH-CAM supercell at one k-point, with the atoms relaxed from where r²SCAN left them after a search in PBEsol, and corrected for its size, with r²SCAN's changes of energy in a larger supercell of 252 atoms", "program": "Our DFT code, after the semilocal runs in VASP 6.6.1, with our own scripts for the search, the relaxations and the size correction", "known_error": "As it's run here, 20 levels of single acceptors were 0.53 eV from measured ones on average, or 122% of their mean depth, and mostly too deep. We count that as a miss. It gave no value for 4 more, which may be the harder ones. The tests of the method as it's run here weren't blind: the calculation, and our rules for which values count, were refined after results on those cases had been seen, though nothing was fitted to them. Localised holes have come out over 1 eV too deep, which for Li in MgO is over 150% of the measured depth."}, "values": {"host_band_gap_eV": 8.89, "stable_charges": null, "transition_levels": [{"charges": "+1/0", "above_valence_band_eV": 1.52, "below_conduction_band_eV": 7.37}, {"charges": "0/-1", "above_valence_band_eV": 1.65, "below_conduction_band_eV": 7.24}, {"charges": "-1/-2", "above_valence_band_eV": 8.22, "below_conduction_band_eV": 0.67}, {"charges": "-2/-3", "above_valence_band_eV": null, "below_conduction_band_eV": null}], "capture_of_a_carrier": {"charge_before": 0, "captures": "electron", "zero_phonon_line_eV": 7.24, "relaxation_energy_eV": 1.57, "mean_phonon_energy_meV": 73, "huang_rhys_factor": 21.4, "classical_barrier_to_nonradiative_capture_eV": 5.14, "emission_peak_if_radiative_eV": 5.68, "emission_width_at_300_K_eV": 0.85}}}}, "formation_energy_from_the_elements_in_mid_gap": {"about": "The guest comes from its element at 0 K, and any atom that it replaces returns to its own, so no compound limits their chemical potentials. The Fermi level is in the middle of HSE06's gap, and each method has its own lowest charge there. The elements have r²SCAN's structures and magnetic orders in each method, but for weak moments and moves worth under 0.05 eV, and any change that r²SCAN found in a larger supercell is added in each. Unless it's noted otherwise, the r²SCAN and rev-vdW-DF2 values are VASP's, shifted by our DFT code's difference from it on single points in r²SCAN. The HSE06 value comes from the same code and supercells as its levels, with no dispersion forces. The rev-vdW-DF2 value comes from single points in VASP on r²SCAN's structures and spins, at each charge within 0.5 eV of the lowest in r²SCAN. HSE06's and rev-vdW-DF2's formation energies haven't been checked against measurements. HSE06's value rests on elemental Hf, and a hybrid is poorly suited to a metal with partly filled d bands. The shift of VASP's values is 0.22 eV downwards.", "r²SCAN": {"program": "VASP, shifted towards our DFT code", "charge": -1, "energy_eV": 6.16}, "HSE06": {"program": "our DFT code", "charge": -1, "energy_eV": 6.39, "by_charge_with_fermi_level_at_valence_band_top_eV": {"+1": 8.98, "−1": 10.02}}, "rev-vdW-DF2": {"program": "VASP, shifted towards our DFT code", "charge": -1, "energy_eV": 6.24}, "agreement": {"on_the_sign": "they agree", "spread_eV": 0.23, "spread_as_percent_of_the_mean_size": 4}}, "explaining_quantities": {"about": "These are for the first supercell, and the charges that came out stable, except those whose energy is only an estimate. Each functional relaxes from the last one's structure, and stops once it's predicted to gain under 8 meV more (16 in r²SCAN, after its first step), so distances may be a few hundredths of an Å off its own minimum, or still the last one's. One k-point can split bonds that should be equal, by as much as 6% for a soft centre in a narrow gap, and so a splitting of that size doesn't show a real distortion. A guest's move off its site may be false too. Orbitals are Kohn–Sham ones at the supercell's one k-point, which misses the band edges, and count from that functional's own valence-band top with no correction for the cell's charge, so they aren't transition levels. The nearest atoms needn't all be bonded.", "host_band_edges_on_r²SCAN's_structure_with_the_mean_potentials_aligned": {"r²SCAN": {"valence_band_top_eV": 0.0, "conduction_band_bottom_eV": 5.95}, "HSE06": {"valence_band_top_eV": -0.82, "conduction_band_bottom_eV": 6.43}}, "host_static_permittivity_in_r²SCAN_principal_values": [11.6, 11.6, 11.6], "r²SCAN": {"moments_and_shares": "within VASP's atomic spheres", "nearest_atoms_of_the_replaced_atom_Å": {"O": [2.11, 2.11, 2.11, 2.11, 2.26, 2.26, 2.26, 2.26]}, "by_charge": {"0": {"nearest_atoms_Å": {"O": [2.12, 2.15, 2.17, 2.17, 2.28, 2.3, 2.32, 2.68]}, "guest_off_its_site_Å": 0.12, "largest_move_of_a_host_atom_Å": 0.33, "percent_of_the_trapped_carrier_on_the_guest": 1}, "-1": {"nearest_atoms_Å": {"O": [2.15, 2.15, 2.16, 2.16, 2.36, 2.36, 2.37, 2.37]}, "guest_off_its_site_Å": 0.0, "largest_move_of_a_host_atom_Å": 0.11, "the_cell's_moment_μB": 0, "highest_filled_orbital": {"eV": 0.02, "percent_on_the_guest": 0}, "lowest_empty_orbital": {"eV": 5.95, "percent_on_the_guest": 2}}, "-3": {"is_settled": false, "nearest_atoms_Å": {"O": [2.16, 2.16, 2.19, 2.25, 2.3, 2.32, 2.33, 2.47]}, "guest_off_its_site_Å": 0.16, "largest_move_of_a_host_atom_Å": 0.97, "the_cell's_moment_μB": 0, "highest_filled_orbital": {"eV": 2.82, "percent_on_the_guest": 0}, "lowest_empty_orbital": {"eV": 5.83, "percent_on_the_guest": 5}}}}, "HSE06": {"moments_and_shares": "Hirshfeld's and Voronoi's, in our DFT code", "nearest_atoms_of_the_replaced_atom_Å": {"O": [2.12, 2.12, 2.12, 2.12, 2.26, 2.26, 2.26, 2.26]}, "by_charge": {"+1": {"is_settled": false, "nearest_atoms_Å": {"O": [2.08, 2.17, 2.19, 2.23, 2.27, 2.42, 2.6]}, "guest_off_its_site_Å": 0.26, "largest_move_of_a_host_atom_Å": 0.94, "the_cell's_moment_μB": 0, "highest_filled_orbital": {"eV": -0.02, "percent_on_the_guest": 0}, "lowest_empty_orbital": {"eV": 5.21, "percent_on_the_guest": 0}}, "-1": {"is_settled": false, "nearest_atoms_Å": {"O": [2.15, 2.15, 2.15, 2.15, 2.36, 2.36, 2.36, 2.36]}, "guest_off_its_site_Å": 0.0, "largest_move_of_a_host_atom_Å": 0.1, "the_cell's_moment_μB": 0, "highest_filled_orbital": {"eV": 0.04, "percent_on_the_guest": 0}, "lowest_empty_orbital": {"eV": 7.23, "percent_on_the_guest": 1}}, "-3": {"is_settled": false, "nearest_atoms_Å": {"O": [2.15, 2.15, 2.18, 2.24, 2.3, 2.31, 2.32, 2.47]}, "guest_off_its_site_Å": 0.16, "largest_move_of_a_host_atom_Å": 0.99, "the_cell's_moment_μB": 0, "highest_filled_orbital": {"eV": 3.17, "percent_on_the_guest": 0}, "lowest_empty_orbital": {"eV": 7.08, "percent_on_the_guest": 4}}}}, "DD-RSH-CAM": {"moments_and_shares": "Hirshfeld's and Voronoi's, in our DFT code", "nearest_atoms_of_the_replaced_atom_Å": {"O": [2.13, 2.13, 2.13, 2.13, 2.26, 2.26, 2.26, 2.26]}, "by_charge": {"+1": {"is_settled": false, "nearest_atoms_Å": {"O": [2.09, 2.16, 2.2, 2.22, 2.27, 2.45, 2.59]}, "guest_off_its_site_Å": 0.26, "largest_move_of_a_host_atom_Å": 0.97, "the_cell's_moment_μB": 0, "highest_filled_orbital": {"eV": -0.02, "percent_on_the_guest": 0}, "lowest_empty_orbital": {"eV": 7.45, "percent_on_the_guest": 1}}, "0": {"is_settled": false, "nearest_atoms_Å": {"O": [2.12, 2.16, 2.18, 2.18, 2.25, 2.26, 2.32, 2.7]}, "guest_off_its_site_Å": 0.14, "largest_move_of_a_host_atom_Å": 0.33, "the_cell's_moment_μB": 1, "moment_on_the_guest_μB": 0.01, "highest_filled_orbital": {"eV": 0.0, "percent_on_the_guest": 0}, "lowest_empty_orbital": {"eV": 3.64, "percent_on_the_guest": 1}}, "-1": {"is_settled": false, "nearest_atoms_Å": {"O": [2.16, 2.16, 2.16, 2.16, 2.35, 2.35, 2.35, 2.35]}, "guest_off_its_site_Å": 0.0, "largest_move_of_a_host_atom_Å": 0.1, "the_cell's_moment_μB": 0, "highest_filled_orbital": {"eV": 0.04, "percent_on_the_guest": 0}, "lowest_empty_orbital": {"eV": 8.87, "percent_on_the_guest": 1}}, "-2": {"is_settled": false, "nearest_atoms_Å": {"O": [2.27, 2.27, 2.27, 2.27, 2.48, 2.49, 2.49, 2.48]}, "guest_off_its_site_Å": 0.0, "largest_move_of_a_host_atom_Å": 0.23, "the_cell's_moment_μB": 1, "moment_on_the_guest_μB": 0.5, "highest_filled_orbital": {"eV": 6.37, "percent_on_the_guest": 45}, "lowest_empty_orbital": {"eV": 8.8, "percent_on_the_guest": 13}}, "-3": {"is_settled": false, "nearest_atoms_Å": {"O": [2.16, 2.16, 2.19, 2.26, 2.29, 2.31, 2.31, 2.46]}, "guest_off_its_site_Å": 0.16, "largest_move_of_a_host_atom_Å": 0.99, "the_cell's_moment_μB": 0, "highest_filled_orbital": {"eV": 3.68, "percent_on_the_guest": 0}, "lowest_empty_orbital": {"eV": 8.72, "percent_on_the_guest": 4}}}}}, "structure": {"host": {"relaxed_in": "r²SCAN", "relaxed_by": "our DFT code", "origin_choice": 2, "cell": {"a": 6.581, "c": 5.971}, "sites": [["Hf", "4a", 0, 0.75, 0.125], ["Si", "4b", 0, 0.25, 0.375], ["O", "16h", 0, 0.0654, 0.1948]], "starting_structure": "a measured one from the Crystallography Open Database"}, "defect_in_r²SCAN": {"supercell_vectors_Å": [[6.581, -6.581, 5.971], [6.581, 6.581, 5.971], [-6.581, -6.581, 5.971]], "the_16_nearest_atoms_from_the_guest_by_charge_Å": {"0": [["O", 0.03, -2.1, 0.29], ["O", -2.1, 0.07, -0.48], ["O", 2.11, 0.09, -0.5], ["O", 0.03, 2.16, 0.21], ["O", -1.24, 0.05, 1.91], ["O", 1.28, 0.04, 1.91], ["O", 0.03, -1.12, -2.03], ["O", -0.09, 1.4, -2.29], ["Si", 0.02, 0.04, 2.91], ["Si", 0.01, -0.01, -3.17], ["Hf", -3.27, 0.05, 1.39], ["Si", 0.02, -3.27, 1.4], ["Hf", 3.3, 0.06, 1.39], ["Si", 0.03, 3.31, 1.37], ["Hf", 0.03, -3.23, -1.58], ["Si", -3.28, 0.05, -1.59]], "-1": [["O", 2.12, 0.0, -0.38], ["O", 0.0, -2.12, 0.38], ["O", -2.12, 0.0, -0.38], ["O", 0.0, 2.12, 0.38], ["O", 0.0, 1.26, -2.0], ["O", 1.26, 0.0, 2.0], ["O", -1.26, 0.0, 2.0], ["O", 0.0, -1.26, -2.0], ["Si", 0.0, 0.0, -3.01], ["Si", 0.0, 0.0, 3.01], ["Hf", 3.27, 0.0, 1.48], ["Hf", 0.0, -3.27, -1.49], ["Hf", -3.27, 0.0, 1.49], ["Hf", 0.0, 3.27, -1.49], ["Si", 0.0, -3.3, 1.49], ["Si", 3.3, 0.0, -1.49]], "-3, not settled": [["O", 2.11, -0.14, -0.45], ["O", -2.11, -0.13, -0.45], ["O", 0.01, 2.16, 0.38], ["O", 0.0, -2.22, 0.35], ["O", 0.0, 1.12, -2.01], ["O", -1.26, -0.13, 1.95], ["O", 1.26, -0.13, 1.95], ["O", 0.0, -1.38, -2.04], ["Si", 0.0, -0.16, 2.96], ["Si", 0.0, -0.12, -3.04], ["Hf", 0.0, 3.17, -1.53], ["Hf", 3.28, -0.14, 1.42], ["Hf", -3.28, -0.14, 1.42], ["Si", 3.29, -0.15, -1.55], ["Si", -3.29, -0.15, -1.55], ["Hf", 0.0, -3.36, -1.53]]}}}, "notes": {"on all the methods": ["Charges from +1 to −3 were calculated, in a supercell of 96 atoms whose images lie 11.1 Å apart. There, at one mean-value k-point, away from Γ, VASP relaxed 57 defect structures with PBEsol, and then, with r²SCAN, the best at each charge that the defect held. A relaxation stops, often at its first step in the second functional, once it is predicted to gain under 4 meV more in the first or 8 meV in the second (16 after its first step), and that gain is counted. One that runs out of steps may have up to 50 meV left. The size correction (after Kumagai and Oba) uses a static permittivity of 11.6. Of the structures in PBEsol, 32 began from random distortions, at charges of +1, −1, −2 and −3, and twelve of these came to no usable end. Where PBEsol left other forms near the best there, the lowest few were relaxed in r²SCAN too. That stage, with its finds carried to nearby charges, lowered the first supercell's own state by 0.50 eV at −3. Since the first supercell's size can decide between close structures, two more of them, at a charge of −3, were relaxed in r²SCAN in a larger one too. No clearly lower state came of that.", "Only the nearest neighbours are listed, so longer bonds may be left out.", "Every value leaves out spin–orbit coupling, which in r²SCAN hardly changes the host's gap.", "The host was relaxed with its symmetry kept. On a coarser k-mesh that both codes took, VASP's gap with the supercell's PAW files differs from our DFT code's in HSE06 by −0.108 eV (−1.5%), and in DD-RSH-CAM by −0.195 eV (−2.2%). The conduction-band bottom is set by our DFT code's gap, so depths below it from VASP's cells would change by as much against VASP's own.", "DD-RSH-CAM's share of exact exchange comes from the electronic permittivity in r²SCAN, and wasn't made self-consistent. Fitted to the screening in the random-phase approximation on r²SCAN's bands, its inverse range is 1.49 Å⁻¹.", "The search can still miss a lower structure. In 91 settled defects of a random sample, twelve further random starting structures at each charge that they held lowered the least energy at some Fermi level by over 0.1 eV in 11, in r²SCAN's first supercell. The median of those falls was 0.4 eV (17% of the gap), and the largest 1.9 eV. Counting unstable charges too, 27 of 424 states fell by over 0.1 eV. This record's values include no such further random structures.", "To scale any error here, 0.1 eV is 1.4% of this crystal's gap in HSE06. The tests and other runs of ours that the methods' notes cite mostly used earlier builds of the programs."], "on r²SCAN": ["Aligned by the mean electrostatic potential, HSE06's valence-band top lies 0.82 eV below r²SCAN's, and its conduction-band bottom 0.48 eV above r²SCAN's, whose gap is 5.95 eV with the supercell's settings. Unless it is said below, a deep level stays put while those edges move, so its depth changes by that edge's shift.", "With r²SCAN, VASP also relaxed the states that are stable or nearly so in a larger supercell, of 252 atoms whose images lie 14.5 Å apart, and corrected them likewise. That changed their energies by −0.01 eV at +1, −0.01 eV at 0 with the hole trapped, +0.02 eV at −1, 0.00 eV at −2 and +0.25 eV at −3. The results include those changes, while the structures and the relaxation that follows a capture are the first cell's. Any other charge takes the change of the nearest one that was repeated without a trapped carrier. Counting from the valence-band top, the first cell alone gave (0/−1) at 0.92 eV; (−1/−3) at 6.83 eV. Not all of that is settled. A still larger cell might move (−1/−3) by up to as much again, either way.", "At the level (0/−1) the hole is localised on a single O (one with 1 Hf, 1 In and 1 Si neighbours). Its energy is taken from the orbital that it empties, in the distorted cell with that orbital filled, since r²SCAN would spread it out, and moves with the valence-band top from r²SCAN to HSE06. It isn't known whether the defect can turn positive, since no starting structure put a second hole into the first one's distortion.", "At a charge of −1, it has 8 O at 2.15 to 2.37 Å, where Hf had 8 O at 2.12 to 2.26 Å. At a charge of −3, it has 8 O at 2.16 to 2.47 Å, where Hf had 8 O at 2.12 to 2.26 Å, and one Si atom has moved 1.0 Å towards the defect's site. At a charge of 0 the defect has the localised hole. 64% of its orbital is on one O, with 22% in all on two more O nearby. The first O's bond to Si, of 1.61 Å, lengthens by 0.05 Å, its bond to Hf, of 2.08 Å, lengthens by 0.09 Å, and its bond to In, of 2.36 Å, lengthens by 0.32 Å. The O moves 0.24 Å relative to those neighbours.", "At a charge of 0 the defect can capture an electron from the conduction-band bottom, which frees 6.29 eV. The atoms then move, by 2.6 amu^½ Å in mass-weighted distance, and give 1.28 eV to phonons, so the emission peaks at 5.02 eV. Of that relaxation, 0.35 eV is the correction for the cell's size, mostly for the ions' polarisation beyond it. The motion and its forces are only those within the cell. By the forces that set off that motion, the phonons' mean energy is 69 meV, and so the Huang–Rhys factor is 18. That makes the band 0.70 eV wide at half its height in the cold, and 0.75 eV at 300 K. The two states' parabolas cross 4.9 eV up, which is the classical barrier to capture without light. Any error in HSE06's gap passes into these energies. Stiff modes rule the phonons' mean energy, so the Huang–Rhys factor is a lower bound. The electron is taken from its band's edge, though by this method it first traps itself in this crystal, by 0.55 eV, which would lower the zero-phonon line by as much. In our tests of an earlier version of this method in GaN, emission peaks were 0.15 to 0.9 eV too low, or 4 to 26% of its gap.", "The search stops at a charge of −3, though the defect may have room for more electrons. So a level may be missing, and the formation energy too high where the Fermi level is high.", "At a charge of −3, but for the move of the conduction-band bottom to HSE06's, electrons are bound hardly more deeply than in the perfect crystal, if at all, and may lie on the host. So that charge isn't counted. By this method a hole also traps itself in the perfect crystal, by 0.36 eV, so no more than the rest of its depth binds it to the defect. Whether a charge more negative than −1 is stable isn't known, since that turns on an energy that this method can't give.", "These numbers aren't settled, and are only for information. With the Fermi level at the valence-band top, the formation energy came out at 10.44 eV at a charge of −2 and 17.33 eV at −3. Counted from the valence-band top, the runs put the level (−1/−3) at 6.95 eV.", "O₂ is taken as no richer than at 1000 K and 1 bar, and all else is at 0 K. With the Fermi level less than 3.81 eV below the conduction-band bottom its energy is below zero, so it would form until it had pushed the Fermi level back.", "HSE06 often makes so wide a gap too narrow, by a few tenths of an eV or, in the widest, by over 2 eV, so levels may lie further from one edge or both than is given, and one just inside the true gap may be missed. The edges' error also passes into the formation energies of charged states, and of those with a shallow or localised carrier.", "The chemical potentials rest on energies at 0 K in r²SCAN, by our DFT code, of the elements, the host and any competing phases, each relaxed within its symmetry and searched for lower magnetic states in small cells. Those phases were picked from lists of known and predicted crystals by earlier calculations and learned potentials' estimates, so one may have been missed. Unmeasured cells that seem to be only the host with a little of the guest weren't counted.", "The formation energy depends only on the difference between the two chemical potentials, and other pairs may give the same.", "Between the charges −1 and −3 this In's Bader charge changes by only 0.03 e, so the carriers that make that difference probably lie mostly on the host's atoms."], "on HSE06": ["Our DFT code then relaxed the perfect cell and five of the defect's structures in HSE06, on the same lattice. The perfect cell's atoms moved by up to 0.01 Å, which gained 0.07 eV, and the defect's structures were given the same moves beforehand. The valence-band top and the gap of 7.24 eV are HSE06's by our DFT code for the crystal's own cell, whose atoms were relaxed likewise, but on a k-mesh and with its symmetry kept. That hardly changed the gap.", "The study in r²SCAN has these doubts. At a charge of −3, but for the move of the conduction-band bottom to HSE06's, electrons are bound hardly more deeply than in the perfect crystal, if at all, and may lie on the host. So that charge isn't counted. By this method a hole also traps itself in the perfect crystal, by 0.36 eV, so no more than the rest of its depth binds it to the defect. Whether a charge more negative than −1 is stable isn't known, since that turns on an energy that this method can't give. The hybrid started only from its structures, so a level beside a charge of −3 isn't settled here either.", "At each structure's end our DFT code searched for a lower electronic state, with the net spin free. The atoms were held in that search, so it can miss a state that is lower only once they have moved. For the states that count it found none more than 0.03 eV lower.", "With r²SCAN, VASP also relaxed the states that are stable or nearly so in a larger supercell, of 252 atoms whose images lie 14.5 Å apart, and corrected them likewise. That changed their energies by −0.01 eV at +1, −0.01 eV at 0, +0.02 eV at −1, 0.00 eV at −2 and +0.25 eV at −3. HSE06 wasn't run in that cell, and its energies at those charges are given the same changes. A still larger cell might move a level by up to as much again, either way. Any other charge takes the change of the nearest one that was repeated without a trapped carrier. Where its own hole is spread and not trapped, that state takes the change of the one without it.", "As the Fermi level rises through the gap, the defect's charge seems to go from +1 to −1, then −3. (+1/−1) lies 0.52 eV above the valence-band top and 6.73 eV below the conduction-band bottom. It takes more than one electron at once, but there the charge 0 lies 0.03 eV higher, so near that a negative U isn't shown. (−1/−3) isn't settled, and came out 7.03 eV above the valence-band top and 0.21 eV below the conduction-band bottom. It takes more than one electron at once, but there the charge −2 lies 0.08 eV higher, so near that a negative U isn't shown.", "Counting from the valence-band top, the study from r²SCAN's energies, in the same gap, has (0/−1) at 0.95 eV; (−1/−3) at 6.95 eV. That study's energy at a charge of 0 isn't plain r²SCAN's, whose self-interaction tends to spread a carrier. The trapped hole's energy is taken from its orbital, as calculated in the same structure without that carrier. Not all of that study's levels are settled.", "At a charge of −1, it has 8 O at 2.15 to 2.36 Å, where Hf had 8 O at 2.12 to 2.26 Å. At a charge of −3, it has 8 O at 2.15 to 2.47 Å, where Hf had 8 O at 2.12 to 2.26 Å, and one Si atom has moved 1.0 Å towards the defect's site.", "The defect's own relaxation in HSE06 gained 0.08 eV at +1, 0.02 eV at 0, 0.02 eV at −1, 0.01 eV at −2 and 0.02 eV at −3. With self-interaction taken out, the study in r²SCAN traps a hole 0.95 eV from the valence-band top, at a charge of 0. Methods can differ by half an eV or more on such a carrier, even on one structure.", "The following capture's numbers are only for information, and aren't settled, since one of its two states isn't counted as stable. At a charge of 0 the defect can capture an electron from the conduction-band bottom, which frees 6.75 eV. The atoms then move, by 2.7 amu^½ Å in mass-weighted distance, and give 1.31 eV to phonons, so the emission peaks at 5.44 eV. Of that relaxation, 0.33 eV is the correction for the cell's size, mostly for the ions' polarisation beyond it. The motion and its forces are only those within the cell. By the forces that set off that motion, the phonons' mean energy is 71 meV, and so the Huang–Rhys factor is 18. That makes the band 0.72 eV wide at half its height in the cold, and 0.77 eV at 300 K. The two states' parabolas cross 5.7 eV up, which is the classical barrier to capture without light. Any error in HSE06's gap passes into these energies. This capture is at the level (0/−1), 0.49 eV above the valence-band top and 6.75 eV below the conduction-band bottom. That isn't among the levels above, since the state at a charge of 0 misses being stable by 0.03 eV where it comes nearest. In that state, with one unpaired electron and 61% of the atoms' spin on one O, it has 7 O at 2.11 to 2.32 Å, where Hf had 8 O at 2.12 to 2.26 Å (of which 1 O is now 2.68 Å away).", "That near the conduction-band bottom, and at so high a charge, (−1/−3) may not lie in the gap at all, given the error of the correction for the cell's size. The search stops at a charge of −3, though the defect may have room for more electrons. So a level may be missing where the Fermi level is high.", "No starting structure put a second hole into the first one's distortion, so a state with two may lie lower than any here, which would deepen its level or add one.", "HSE06 often makes so wide a gap too narrow, by a few tenths of an eV or, in the widest, by over 2 eV, so levels may lie further from one edge or both than is given, and one just inside the true gap may be missed.", "This In has no valence electron left to give once the defect's charge is −1, so at +1 the further holes are on the host's atoms."], "on DD-RSH-CAM": ["Our DFT code then relaxed the perfect cell and five of the defect's structures in DD-RSH-CAM, on the same lattice. The perfect cell's atoms moved by up to 0.01 Å, which gained 0.30 eV, and the defect's structures were given the same moves beforehand. The valence-band top and the gap of 8.89 eV are DD-RSH-CAM's by our DFT code for the crystal's own cell, whose atoms were relaxed likewise, but on a k-mesh and with its symmetry kept. That narrowed the gap by 0.03 eV. DD-RSH-CAM's share of exact exchange falls from 100% at short range to 27% at long range, which is the inverse of the crystal's electronic permittivity, and is half way between at 0.3 Å. Where a band edge is made of d levels whose shell isn't full, DD-RSH-CAM's gap can be far too wide: by 1 to 3 eV in the monoxides from MnO to NiO (Liu et al., 2020, J. Phys.: Condens. Matter 32, 015502). In our tests it is 0.7 eV too wide in TiO₂, whose shell is empty, and in LiCoO₂, whose cobalt has no moment, it is 6.5 eV where HSE06 gives 4.2.", "The study in r²SCAN has these doubts. At a charge of −3, but for the move of the conduction-band bottom to HSE06's, electrons are bound hardly more deeply than in the perfect crystal, if at all, and may lie on the host. So that charge isn't counted. By this method a hole also traps itself in the perfect crystal, by 0.36 eV, so no more than the rest of its depth binds it to the defect. Whether a charge more negative than −1 is stable isn't known, since that turns on an energy that this method can't give. The hybrid started only from its structures, so a level beside a charge of −3 isn't settled here either.", "At each structure's end our DFT code searched for a lower electronic state, with the net spin free. The atoms were held in that search, so it can miss a state that is lower only once they have moved. For the states that count it found none more than 0.03 eV lower.", "With r²SCAN, VASP also relaxed the states that are stable or nearly so in a larger supercell, of 252 atoms whose images lie 14.5 Å apart, and corrected them likewise. That changed their energies by −0.01 eV at +1, −0.01 eV at 0, +0.02 eV at −1, 0.00 eV at −2 and +0.25 eV at −3. DD-RSH-CAM wasn't run in that cell, and its energies at those charges are given the same changes. A still larger cell might move a level by up to as much again, either way. Any other charge takes the change of the nearest one that was repeated without a trapped carrier. Where its own hole is spread and not trapped, that state takes the change of the one without it.", "As the Fermi level rises through the gap, the defect's charge seems to go from +1 to 0, then −1, then −2, then −3. (+1/0) lies 1.52 eV above the valence-band top and 7.37 eV below the conduction-band bottom. (0/−1) lies 1.65 eV above the valence-band top and 7.24 eV below the conduction-band bottom. (−1/−2) lies 8.22 eV above the valence-band top and 0.67 eV below the conduction-band bottom. (−2/−3) isn't settled, and came out 8.24 eV above the valence-band top and 0.66 eV below the conduction-band bottom.", "Counting from the valence-band top, the study from r²SCAN's energies, in HSE06's gap of 7.2 eV, has (0/−1) at 0.95 eV; (−1/−3) at 6.95 eV. That puts (0/−1) 6.29 eV and (−1/−3) 0.30 eV below HSE06's conduction-band bottom. That study's energy at a charge of 0 isn't plain r²SCAN's, whose self-interaction tends to spread a carrier. The trapped hole's energy is taken from its orbital, as calculated in the same structure without that carrier. Not all of that study's levels are settled.", "At a charge of −1, it has 8 O at 2.16 to 2.35 Å, where Hf had 8 O at 2.13 to 2.26 Å. At a charge of 0, with one unpaired electron and 78% of the atoms' spin on one O, it has 7 O at 2.12 to 2.32 Å, where Hf had 8 O at 2.13 to 2.26 Å (of which 1 O is now 2.70 Å away). At a charge of −2, with one unpaired electron and 50% of the atoms' spin on one In, it has 8 O at 2.27 to 2.49 Å, where Hf had 8 O at 2.13 to 2.26 Å. At a charge of −3, it has 8 O at 2.16 to 2.46 Å, where Hf had 8 O at 2.13 to 2.26 Å, and one Si atom has moved 1.0 Å towards the defect's site.", "The defect's own relaxation in DD-RSH-CAM gained 0.14 eV at +1, 0.06 eV at 0, 0.01 eV at −1, 0.01 eV at −2 and 0.04 eV at −3. With self-interaction taken out, the study in r²SCAN traps a hole 0.95 eV from the valence-band top, at a charge of 0. Methods can differ by half an eV or more on such a carrier, even on one structure.", "At a charge of 0 the defect can capture an electron from the conduction-band bottom, which frees 7.24 eV. The atoms then move, by 3.0 amu^½ Å in mass-weighted distance, and give 1.57 eV to phonons, so the emission peaks at 5.68 eV. Of that relaxation, 0.35 eV is the correction for the cell's size, mostly for the ions' polarisation beyond it. The motion and its forces are only those within the cell. By the forces that set off that motion, the phonons' mean energy is 73 meV, and so the Huang–Rhys factor is 21. That makes the band 0.80 eV wide at half its height in the cold, and 0.85 eV at 300 K. The two states' parabolas cross 5.1 eV up, which is the classical barrier to capture without light. Any error in DD-RSH-CAM's gap passes into these energies. Stiff modes rule the phonons' mean energy, so the Huang–Rhys factor is a lower bound. This hybrid's light, as it's calculated here, wasn't checked against measurement.", "The search stops at a charge of −3, though the defect may have room for more electrons. So a level may be missing where the Fermi level is high.", "No starting structure put a second hole into the first one's distortion, so a state with two may lie lower than any here, which would deepen its level or add one.", "The charge 0 is stable by only 0.06 eV, which is within this method's error, so it may not be stable at all. In the study in r²SCAN, the last hole at a charge of +1 is bound hardly more deeply, if at all, than one that traps itself in the perfect crystal, which gains 0.36 eV with its self-interaction avoided. So it may belong or pass to the host, and that charge may not be stable. In the study in r²SCAN, the last electron at a charge of −2 is bound hardly more deeply, if at all, than one that traps itself in the perfect crystal, which gains 0.55 eV with its self-interaction avoided. So it may belong or pass to the host, and that charge may not be stable.", "The search can miss holes that are trapped on separate anions, and the hybrid was given a further start for them only where its notes say so, on one choice of atoms. So a state with several holes may lie lower than any here, by some tenths of an eV or more, which would move or add levels on the valence band's side.", "This In has no valence electron left to give once the defect's charge is −1, so at +1 the further holes are on the host's atoms."]}, "run_times": ["HSE06 single point, with a search for lower states, in our DFT code, 2 runs (96 atoms): 492 to 658 s each on 8 vCPUs (AMD EPYC, Intel Xeon).", "HSE06 relaxation, with a search for lower states, in our DFT code, 6 runs (96 atoms): 410 to 3,678 s each on 8 vCPUs (AMD EPYC, Intel Xeon).", "HSE06 band edges of the host in our DFT code (12 atoms): 18 s on 16 vCPUs (AMD EPYC).", "HSE06 relaxation of the host's own cell in our DFT code (12 atoms): 39 s on 8 vCPUs (AMD EPYC).", "HSE06 band edges of the host in our DFT code (12 atoms): 88 s on 8 vCPUs (Intel Xeon).", "DD-RSH-CAM single point, with a search for lower states, in our DFT code, 2 runs (96 atoms): 780 to 839 s each on 8 vCPUs (AMD EPYC, Intel Xeon).", "DD-RSH-CAM relaxation, with a search for lower states, in our DFT code, 6 runs (96 atoms): 620 to 5,737 s each on 8 vCPUs (AMD EPYC, Intel Xeon).", "DD-RSH-CAM band edges of the host in our DFT code (12 atoms): 33 s on 16 vCPUs (AMD EPYC).", "DD-RSH-CAM relaxation of the host's own cell in our DFT code (12 atoms): 637 s on 8 vCPUs (Intel Xeon).", "DD-RSH-CAM band edges of the host in our DFT code (12 atoms): 148 s on 8 vCPUs (Intel Xeon).", "HSE06 single point of a reference in our DFT code, 2 runs (1 to 2 atoms): 26 to 61 s each on 8 vCPUs (AMD EPYC).", "r²SCAN single point, with a search for lower states, in our DFT code, 4 runs (96 atoms): 58 to 175 s each on 8 vCPUs (AMD EPYC, Intel Xeon).", "r²SCAN single point of a reference in our DFT code, 2 runs (1 to 2 atoms): 4 to 7 s each on 8 vCPUs (AMD EPYC)."]}